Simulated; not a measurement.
{"material": "ZrO2 with La on 3.12% of the cation sites, Y on 3.12% of the cation sites and compensating vacancies on 1.56% of the O sites, stress-free", "series": ["ZrO2 with 1 La on cation sites, 1 X on cation sites and 1 anion vacancy, in a cell of 32 formula units, stress-free: the element X changes", "Fluorite oxides with 1 La on cation sites, 1 Y on cation sites and 1 anion vacancy, in a cell of 32 formula units, stress-free: the host changes", "ZrO2 with n La on cation sites, n Y on cation sites and n anion vacancies, in a cell of 32 formula units, stress-free: the number n changes"], "method": "Plane-wave PAW DFT in our DFT code, with static nuclei, in a neutral periodic cell of 32 formula units, Zr30LaYO63. Structures were searched with the learned potential PET-MAD, which also proposed the steps, and relaxed on r²SCAN+rVV10's forces at the k-point (¼, ¼, ¼). Values in r²SCAN, PBEsol and LDA are each relaxed again in that functional, on its own lattice, and HSE06's are single points on the r²SCAN+rVV10 structures. Energies, gaps and charges are taken on four k-points that include Γ, after a search for lower electronic states, which also tries spin in the main method, and in the others if the gap is narrow. A gap is between the last filled and the first empty level there, a defect's included. The smooth cutoff is centred at 570 eV, or 510 eV in HSE06. The cell's edges are free and its angles held, but for the monoclinic phase's own. The polar phase's long axis is a, its polar and spacer layers alternate along b, and its polar axis is c. Space groups are those of the pure oxides. Each phase was tested for a plateau by relaxing its atoms further, towards 0.001 eV/Å, and then its cell if they moved, and any fall of over 0.5 meV per formula unit was kept. The cations are in one fixed quasi-random arrangement. Coordinations are Hoppe's effective ones, with their weighted bond lengths. PET-MAD tried each compensating vacancy or guest anion on each site in turn, separately in each stress-free phase. The search for the tetragonal phase leans against forms in which Hf and Zr lose their eighth bond, and of two searches for a sevenfold phase, one that keeps it whole is preferred to one that half collapses. Two cells' levels are lined up by the mean electrostatic potential at their O atoms. There is no vibrational, surface or interface energy.", "known_errors": ["The checks against measurements give mean differences, for r²SCAN+rVV10 unless another method is named. Our marks were set beforehand. A value's is in brackets, and changes between compositions or stresses have to be within 50% of their size, with 80% going the right way.", "The polar phase's lattice constants, against measured ones of HfO2 with Ce, Y or Zr and of ZrO2: 0.6% off on 16 values (mark 1%). This met our marks.", "The HSE06 gap, against a film of Hf0.5Zr0.5O2: 6% too high on 1 value (mark 10%). This met our marks.", "The tetragonal phase's energy over the monoclinic's at 0 K, against the heats of that change in hot HfO2 and ZrO2: 28% too high on 2 values (mark 30%); the change is 98% off. This missed our marks.", "Whether the dopants with which one lab found a high remanent polarisation (Y, La, Sr, Ba, Nd, Sm and Er) favour polar over monoclinic HfO2, at 6.25%, more than those with a low one (Al, Ga, In, Mg, Co and Ni): 42 of 42 pairs go the right way. This met our marks. The order within either group wasn't tested.", "Which way HfO2's phases move with more Y, Sr, Ba, Mg or Ce, against experiment: 5 of 6 go the right way. This met our marks. The wrong one is Mg's.", "Other dopants weren't checked, nor the effects of vacancies or strain.", "VASP's r²SCAN+rVV10 differs by 6% on 23 energies (of 36 meV per formula unit on average).", "In undoped crystals, on 33 energies (of 47 meV per formula unit on average), the differences from the RPA are 6% for r²SCAN+rVV10, 33% for r²SCAN, 13% for PBEsol, 35% for LDA and 50% for HSE06.", "A doped cell's stress-free phases are searched twice, the second time harder. So a lower form may remain.", "Another quasi-random arrangement of the dopants changed 84 energies between phases by 24% on average, and 28 meV per formula unit at most."], "energy_over_the_polar_phase_meV_per_formula_unit": {"monoclinic (P2₁/c)": {"r²SCAN+rVV10": -16.8, "r²SCAN": -32.7, "PBEsol": -34.4, "LDA": -20.6, "HSE06": -44.6, "methods_agree_on_the_sign": "yes"}, "antipolar orthorhombic (Pbca)": {"r²SCAN+rVV10": -12.1, "r²SCAN": -8.7, "PBEsol": -9.5, "LDA": -11.2, "HSE06": -6.6, "methods_agree_on_the_sign": "yes"}, "tetragonal (P4₂/nmc)": {"r²SCAN+rVV10": 2.9, "r²SCAN": 6.8, "PBEsol": 1.9, "LDA": -14.6, "HSE06": 5.9, "methods_agree_on_the_sign": "no"}}, "lowest_of_these": {"r²SCAN+rVV10": "monoclinic", "r²SCAN": "monoclinic", "PBEsol": "monoclinic", "LDA": "monoclinic", "HSE06": "monoclinic"}, "r²SCAN+rVV10_over_the_polar_phase_in_two_other_quasi_random_arrangements_searched_once_meV_per_formula_unit": [{"monoclinic": -19.5, "antipolar": -15.4, "tetragonal": 2.4}, {"monoclinic": -17.4, "antipolar": -11.2, "tetragonal": 1.0}], "changes": {"from": "ZrO2, stress-free", "the monoclinic (P2₁/c) phase's energy over the polar phase's, in meV per formula unit": {"r²SCAN+rVV10": 17.4, "r²SCAN": 17.7, "PBEsol": 18.3, "LDA": 18.9, "HSE06": 18.1, "methods_agree_on_the_sign": "yes"}, "the antipolar orthorhombic (Pbca) phase's energy over the polar phase's, in meV per formula unit": {"r²SCAN+rVV10": 1.7, "r²SCAN": 1.3, "PBEsol": 1.7, "LDA": 2.0, "HSE06": 0.8, "methods_agree_on_the_sign": "too close to tell"}, "the tetragonal (P4₂/nmc) phase's energy over the polar phase's, in meV per formula unit": {"r²SCAN+rVV10": -23.9, "r²SCAN": -23.6, "PBEsol": -24.1, "LDA": -24.7, "HSE06": -25.8, "methods_agree_on_the_sign": "yes"}, "the polar phase's gap, in eV": {"r²SCAN+rVV10": -0.59, "r²SCAN": -0.56, "PBEsol": -0.51, "LDA": -0.56, "HSE06": -0.66, "methods_agree_on_the_sign": "yes"}, "the polar phase's last filled and first empty levels, in eV": {"HSE06": [0.0, -0.65]}}, "phases": {"polar orthorhombic (Pca2₁)": {"search": "PET-MAD relaxed 91 starts, of which 91 kept this phase, and r²SCAN+rVV10 refined 14.", "r²SCAN+rVV10": {"a_b_c_A": [5.287, 5.077, 5.115], "volume_per_cation_site_A3": 34.33, "by_element": {"La": {"coordination": 6.4, "bond_A": 2.401, "bader_charge_e": 2.12}, "Zr": {"coordination": 6.6, "bond_A": 2.144, "bader_charge_e": 2.69}, "Y": {"coordination": 6.8, "bond_A": 2.27, "bader_charge_e": 2.25}, "O": {"coordination": 3.4, "bond_A": 2.149, "bader_charge_e": -1.35}}, "mean_anion_shifts_from_fluorite_A": {"tetragonal_along_a": 0.349, "polar_along_c": 0.279, "antipolar_along_c": 0.275}, "rms_shift_from_the_pure_phase_A": 0.11}, "r²SCAN": {"a_b_c_A": [5.303, 5.089, 5.131]}, "PBEsol": {"a_b_c_A": [5.272, 5.066, 5.103]}, "LDA": {"a_b_c_A": [5.228, 5.032, 5.063]}, "gap_eV": {"r²SCAN+rVV10": 3.81, "r²SCAN": 3.84, "PBEsol": 3.36, "LDA": 3.34, "HSE06": 4.86}, "lowest_sites_found": [{"what": "anion vacancy", "bonded_sites": ["La", "Zr", "Zr"], "nearest_dopant_A": 2.0}]}, "monoclinic (P2₁/c)": {"search": "PET-MAD relaxed 91 starts, of which 91 kept this phase, and r²SCAN+rVV10 refined 14.", "r²SCAN+rVV10": {"a_b_c_A": [5.307, 5.148, 5.255], "angles_deg": [90.0, 90.0, 98.9], "volume_per_cation_site_A3": 35.46, "by_element": {"La": {"coordination": 5.8, "bond_A": 2.365, "bader_charge_e": 2.13}, "Zr": {"coordination": 6.6, "bond_A": 2.141, "bader_charge_e": 2.68}, "Y": {"coordination": 6.8, "bond_A": 2.258, "bader_charge_e": 2.24}, "O": {"coordination": 3.4, "bond_A": 2.147, "bader_charge_e": -1.34}}}, "r²SCAN": {"a_b_c_A": [5.348, 5.175, 5.249], "angles_deg": [90.0, 90.0, 99.2]}, "PBEsol": {"a_b_c_A": [5.314, 5.15, 5.233], "angles_deg": [90.0, 90.0, 99.4]}, "LDA": {"a_b_c_A": [5.256, 5.106, 5.203], "angles_deg": [90.0, 90.0, 99.2]}, "gap_eV": {"r²SCAN+rVV10": 3.89, "r²SCAN": 3.93, "PBEsol": 3.43, "LDA": 3.38, "HSE06": 4.92}, "last_filled_and_first_empty_levels'_shifts_from_the_polar_phase_eV": {"HSE06": [0.0, 0.07]}, "lowest_sites_found": [{"what": "anion vacancy", "bonded_sites": ["La", "Zr", "Zr"], "nearest_dopant_A": 2.1}]}, "antipolar orthorhombic (Pbca)": {"search": "PET-MAD relaxed 91 starts, of which 91 kept this phase, and r²SCAN+rVV10 refined 5.", "r²SCAN+rVV10": {"a_b_c_A": [5.279, 5.049, 5.117], "volume_per_cation_site_A3": 34.1, "by_element": {"La": {"coordination": 6.3, "bond_A": 2.404, "bader_charge_e": 2.12}, "Zr": {"coordination": 6.7, "bond_A": 2.147, "bader_charge_e": 2.69}, "Y": {"coordination": 6.8, "bond_A": 2.269, "bader_charge_e": 2.25}, "O": {"coordination": 3.4, "bond_A": 2.151, "bader_charge_e": -1.35}}}, "r²SCAN": {"a_b_c_A": [5.289, 5.063, 5.132]}, "PBEsol": {"a_b_c_A": [5.266, 5.04, 5.105]}, "LDA": {"a_b_c_A": [5.227, 5.003, 5.063]}, "gap_eV": {"r²SCAN+rVV10": 3.99, "r²SCAN": 4.04, "PBEsol": 3.53, "LDA": 3.51, "HSE06": 5.05}, "last_filled_and_first_empty_levels'_shifts_from_the_polar_phase_eV": {"HSE06": [-0.09, 0.1]}, "lowest_sites_found": [{"what": "anion vacancy", "bonded_sites": ["La", "Zr", "Zr"], "nearest_dopant_A": 2.0}]}, "tetragonal (P4₂/nmc)": {"search": "PET-MAD relaxed 91 starts, of which 91 kept this phase, and r²SCAN+rVV10 refined 18.", "r²SCAN+rVV10": {"a_b_c_A": [5.206, 5.108, 5.111], "volume_per_cation_site_A3": 33.98, "by_element": {"La": {"coordination": 7.5, "bond_A": 2.438, "bader_charge_e": 2.14}, "Zr": {"coordination": 6.6, "bond_A": 2.153, "bader_charge_e": 2.69}, "Y": {"coordination": 7.7, "bond_A": 2.324, "bader_charge_e": 2.27}, "O": {"coordination": 3.4, "bond_A": 2.161, "bader_charge_e": -1.35}}, "rms_shift_from_the_pure_phase_A": 0.19, "share_of_Hf_and_Zr_with_eight_bonds_of_those_that_vacancies_allow": 0.95}, "r²SCAN": {"a_b_c_A": [5.233, 5.119, 5.123]}, "PBEsol": {"a_b_c_A": [5.183, 5.095, 5.098]}, "LDA": {"a_b_c_A": [5.118, 5.056, 5.06]}, "gap_eV": {"r²SCAN+rVV10": 4.49, "r²SCAN": 4.51, "PBEsol": 3.92, "LDA": 3.89, "HSE06": 5.62}, "last_filled_and_first_empty_levels'_shifts_from_the_polar_phase_eV": {"HSE06": [-0.11, 0.65]}, "lowest_sites_found": [{"what": "anion vacancy", "bonded_sites": ["La", "Zr", "Zr", "Zr"], "nearest_dopant_A": 2.1}]}, "non-polar orthorhombic (Pbcn)": {"search": "PET-MAD relaxed 155 starts, of which 18 kept this phase, and r²SCAN+rVV10 refined 3.", "not_found": "In r²SCAN+rVV10 it relaxed to a structure nearer to the tetragonal phase. It ended 0.19 Å rms from the pure tetragonal phase, with 1 atom over 0.7 Å from its sites, and 12% of the way to the antipolar phase. That end lies at +2.9 meV per formula unit from the polar phase."}}, "r²SCAN+rVV10_structure_of_the_polar_phase": {"cell_A": [[10.575, 0.0, 0.0], [0.0, 10.153, 0.0], [0.0, 0.0, 10.231]], "fractional_positions": {"La": "0.0032 0.9907 0.0018", "Zr": "0.0166 0.0107 0.4988; 0.9866 0.2436 0.2482; 0.9852 0.2445 0.7506; 0.0156 0.5146 0.0012; 0.0177 0.5052 0.4981; 0.9863 0.7374 0.2561; 0.9908 0.7325 0.7311; 0.2364 0.0095 0.2534; 0.2356 0.0111 0.7496; 0.2635 0.2395 0.9986; 0.2661 0.2411 0.5004; 0.2354 0.5075 0.7514; 0.2700 0.7416 0.0015; 0.2704 0.7445 0.5008; 0.5174 0.0102 0.9987; 0.5177 0.0123 0.4988; 0.4825 0.2413 0.2468; 0.4847 0.2424 0.7491; 0.5106 0.5055 0.0009; 0.5153 0.5101 0.5008; 0.4850 0.7431 0.2530; 0.4855 0.7431 0.7501; 0.7364 0.0133 0.2471; 0.7362 0.0120 0.7447; 0.7633 0.2472 0.9998; 0.7673 0.2426 0.4984; 0.7345 0.5054 0.2542; 0.7344 0.5092 0.7519; 0.7470 0.7366 0.0120; 0.7643 0.7440 0.5017", "Y": "0.2386 0.5077 0.2505", "O": "0.1357 0.1418 0.1274; 0.1173 0.1468 0.3760; 0.1339 0.1439 0.6238; 0.1202 0.1529 0.8706; 0.0606 0.4093 0.1724; 0.1797 0.4065 0.4407; 0.0656 0.4141 0.6829; 0.1845 0.4152 0.9328; 0.1260 0.6575 0.1197; 0.1158 0.6469 0.3798; 0.1363 0.6442 0.6229; 0.1126 0.6492 0.8713; 0.0723 0.9087 0.2106; 0.1886 0.9161 0.4454; 0.0621 0.9132 0.6945; 0.1942 0.9047 0.9263; 0.3870 0.0981 0.1233; 0.3688 0.1087 0.3755; 0.3860 0.1075 0.6248; 0.3673 0.1058 0.8741; 0.3213 0.3294 0.1725; 0.4316 0.3448 0.4268; 0.3174 0.3411 0.6808; 0.4333 0.3403 0.9263; 0.3899 0.6124 0.1233; 0.3737 0.6137 0.3810; 0.3853 0.6071 0.6280; 0.3644 0.6077 0.8755; 0.3208 0.8417 0.1820; 0.4353 0.8476 0.4279; 0.3195 0.8418 0.6810; 0.4437 0.8405 0.9298; 0.6324 0.1443 0.1235; 0.6188 0.1438 0.3728; 0.6346 0.1472 0.6231; 0.6142 0.1428 0.8740; 0.5665 0.4082 0.1785; 0.6816 0.4094 0.4310; 0.5687 0.4123 0.6826; 0.6838 0.4157 0.9304; 0.6309 0.6395 0.1327; 0.6175 0.6460 0.3797; 0.6363 0.6453 0.6298; 0.6113 0.6427 0.8794; 0.5804 0.9014 0.1698; 0.6856 0.9093 0.4239; 0.5705 0.9101 0.6770; 0.7067 0.9114 0.9260; 0.8760 0.1193 0.1293; 0.8687 0.1046 0.3758; 0.8855 0.1092 0.6234; 0.8583 0.1218 0.8683; 0.8148 0.3444 0.1792; 0.9311 0.3425 0.4252; 0.8161 0.3451 0.6750; 0.9269 0.3560 0.9221; 0.8773 0.6071 0.1258; 0.8649 0.6087 0.3763; 0.8832 0.6022 0.6239; 0.8682 0.6458 0.8779; 0.8351 0.8533 0.1586; 0.9345 0.8383 0.4383; 0.8220 0.8432 0.6809"}}, "run_times": ["one phase's search with PET-MAD, and its r²SCAN+rVV10 relaxations in our DFT code, 20 runs (95 atoms): 288 to 2,983 s each on 8 vCPUs (AMD EPYC, Intel Xeon).", "tighter r²SCAN+rVV10 relaxations of the phases in our DFT code, 12 runs (95 atoms): 54 to 187 s each on 8 vCPUs (AMD EPYC, Intel Xeon).", "r²SCAN+rVV10 single points in our DFT code, with a search for lower electronic states and Bader charges (95 atoms): 3,628 s on 8 vCPUs (Intel Xeon).", "the phases, bands and saddle relaxed again in r²SCAN, in our DFT code, with steps from PET-MAD (95 atoms): 2,668 s on 8 vCPUs (Intel Xeon).", "tighter r²SCAN relaxations of the phases in our DFT code (95 atoms): 269 s on 8 vCPUs (AMD EPYC).", "r²SCAN single points in our DFT code, with a search for lower electronic states (95 atoms): 658 s on 8 vCPUs (AMD EPYC).", "the phases, bands and saddle relaxed again in PBEsol, in our DFT code, with steps from PET-MAD (95 atoms): 1,755 s on 8 vCPUs (AMD EPYC).", "tighter PBEsol relaxations of the phases in our DFT code (95 atoms): 238 s on 8 vCPUs (AMD EPYC).", "PBEsol single points in our DFT code, with a search for lower electronic states (95 atoms): 296 s on 8 vCPUs (Intel Xeon).", "the phases, bands and saddle relaxed again in LDA, in our DFT code, with steps from PET-MAD (95 atoms): 2,952 s on 8 vCPUs (Intel Xeon).", "tighter LDA relaxations of the phases in our DFT code (95 atoms): 362 s on 8 vCPUs (Intel Xeon).", "LDA single points in our DFT code, with a search for lower electronic states (95 atoms): 152 s on 8 vCPUs (AMD EPYC).", "HSE06 single points in our DFT code, with a search for lower electronic states, 2 runs (95 atoms): 13 to 60 s each on one H100.", "r²SCAN+rVV10 single points in our DFT code, with a search for lower electronic states, 2 runs (95 atoms): 136 to 137 s each on 8 vCPUs (Intel Xeon)."]}